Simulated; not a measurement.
{"formula": "Y2MnCrO6", "space_group": "P2_1/c", "property": "altermagnetism and spin splitting", "method": {"name": "r²SCAN+U (U = 1.7 eV on Mn and 1 eV on Cr)", "program": "dft", "known_error": "Its classing of a given order agreed with a second analysis for all 137 antiferromagnets in our tests, so it is as sure as the calculated order and structure."}, "notes": ["These values belong to the calculated collinear order, which may well not be the real one, and another order would have others.", "In the calculated order, spins are opposed in half of the Cr–Mn pairs at 3.70 Å and in half at 3.88 Å. The real crystal's pattern can be another.", "The remaining notes are on the crystal's structure and ground state.", "In our tests on oxides, the gap in r²SCAN with a U missed measured ones by 0.5 eV on average, and was about as often too wide as too narrow.", "r²SCAN+U can choose the wrong magnetic order, or give one to a crystal that really has none."], "values": {"is_altermagnet": false, "largest_spin_moment_within_a_sphere_μB": 3.29, "best_other_order_less_best_altermagnet_meV_per_magnetic_atom": -1.6}, "structure": {"cell": {"a": 5.291, "b": 5.679, "c": 9.047, "beta": 125.21}, "sites": [["Y", "4e", 0.2696, 0.074, 0.7506], ["Mn", "2a", 0, 0, 0], ["Cr", "2d", 0.5, 0, 0.5], ["O", "4e", 0.1359, 0.0372, 0.2445], ["O", "4e", 0.2535, 0.6838, 0.0568], ["O", "4e", 0.3649, 0.1953, 0.0524]], "relaxed_in": "r²SCAN+U (U = 1.7 eV on Mn and 1 eV on Cr)", "starting_structure": "a calculated one from the Materials Project"}, "ground_state": {"method": "r²SCAN+U", "program": "dft", "energy_above_hull_meV_per_atom": 26, "magnetic_order": "antiferromagnetic"}, "notes_on_the_results": {"notes": ["It isn't an altermagnet, since a translation takes one spin's atoms to the other's, which makes the two spins' bands the same at every k-point. Of the orders that were searched, the best altermagnet lies 1.6 meV per magnetic atom higher.", "The remaining notes are on the crystal's structure and ground state.", "Another structure of this formula, one from the Materials Project in space group P2_1/c too but with its atoms arranged differently, lies 16 meV per atom below the crystal."]}}